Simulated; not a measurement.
{"formula": "TbB4", "space_group": "P4/mbm", "property": "the elastic constants, and the bulk, shear and Young's moduli, in HSE06+D3", "method": {"name": "small strains in HSE06, starting from the crystal as relaxed in HSE06+D3", "program": "dft", "run_in": "HSE06+D3", "as_run": ["The DFT code strained the relaxed crystal in HSE06+D3. Its stresses are corrected for a coarse k-mesh by runs of r²SCAN+rVV10. r²SCAN has next to no gap there, so that correction is rough."], "in_general": "The crystal is relaxed in HSE06, with D3 dispersion if its ground state is in HSE06+D3 or has layers, chains or molecules, and strained slightly along each independent direction, in its magnetic order. Each cell's atoms are relaxed on a coarse k-mesh, and r²SCAN's change of stress on a fine one corrects for that, except in magnetic, correlated or nearly gapless insulators. The moduli are Hill's means at 0 K. The DFT code relaxes the crystal and each strained cell's atoms, and gives the stresses. Our own scripts combine them and fit the constants.", "caveats": ["Those differ slightly, which adds to the error of any difference between the runs, and can by itself fail a check.", "Our PAW files hold the 4f electrons of Tb in the core, as those of a trivalent ion, so its 4f moments and levels are left out unless a method treats that shell by name."]}, "caution": "Some of these results are doubtful; see the notes after them.", "values": {"bulk_modulus_in_HSE06+D3_in_GPa": 197, "shear_modulus_in_HSE06+D3_in_GPa": 167, "Young's_modulus_in_HSE06+D3_in_GPa": 391}, "structure": {"cell": {"a": 7.024, "c": 3.976}, "sites": [["Tb", "4g", 0.1814, 0.6814, 0], ["B", "4e", 0, 0, 0.204], ["B", "4h", 0.4133, 0.9133, 0.5], ["B", "8j", 0.039, 0.1758, 0.5]], "relaxed_in": "HSE06+D3", "starting_structure": "a measured one from the Crystallography Open Database"}, "notes_on_the_results": {"notes": ["The DFT code strained the relaxed crystal in HSE06+D3. Its stresses are corrected for a coarse k-mesh by runs of r²SCAN+rVV10. r²SCAN has next to no gap there, so that correction is rough.", "Elastic constants in GPa (atoms relaxed under strains of about 2%, x along a and y in the plane of a and b): C₁₁ = 499, C₁₂ = 79.4, C₁₃ = 33.1, C₃₃ = 487, C₄₄ = 132, C₆₆ = 151.", "A polycrystal, by Hill's mean: bulk modulus 197 GPa, shear modulus 167 GPa, Young's modulus 391 GPa, Poisson's ratio 0.17.", "With 108 k-points on the coarse mesh in place of 64, the bulk and shear moduli are 197 and 167 GPa, and single strains' stiffnesses move by up to 1%.", "Held at the hybrid's lattice and not its own, and with its atoms relaxed, r²SCAN+rVV10 gives a bulk modulus of 212 GPa and a shear modulus of 168 GPa."], "on_the_method": {"caveats": ["With 108 k-points on the coarse mesh in place of 64, the bulk and shear moduli are 197 and 167 GPa, and single strains' stiffnesses move by up to 1%."]}}, "run_times": {"this_calculation": ["r²SCAN+rVV10 relaxation in a fixed cell for the elastic constants, 5 runs (20 atoms, 960 k-points): from 96 s (4 steps) to 6.2 min (6 steps) on 16 vCPUs (Intel Xeon), summing to 18 min.", "HSE06+D3 relaxation in a fixed cell for the elastic constants, 4 runs (20 atoms, 64 k-points): from 3.4 min to 7.6 min (both of those: 4 steps) on 16 vCPUs, summing to 22 min.", "r²SCAN+rVV10 single point for the elastic constants, 6 runs (20 atoms): from 9 s (64 k-points) to 12 s (108 k-points) on 4 vCPUs (AMD EPYC), summing to 64 s.", "r²SCAN+rVV10 single point for the elastic constants, 2 runs (20 atoms, 108 k-points): 10 to 12 s each on 16 vCPUs (AMD EPYC).", "r²SCAN+rVV10 single point for the elastic constants, 4 runs (20 atoms, 960 k-points): 13 to 20 s each on 16 vCPUs (AMD EPYC), summing to 65 s.", "HSE06+D3 single point for the elastic constants, 4 runs (20 atoms, 108 k-points): 3.2 to 5.0 min each on 16 vCPUs (AMD EPYC), summing to 17 min.", "Together these used 15 vCPU-hours."]}}